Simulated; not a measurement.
{"formula": "Ag5CoF8", "space_group": "I-4", "property": "Bader charges", "method": {"name": "r²SCAN+U (U = 2.3 eV on Co), with Bader's analysis of the density", "program": "our DFT code", "known_error": "In our tests on over 100 crystals, our DFT code's and VASP's mean charges of an element differed by 0.01 e in the median, and by about 0.3 e at most, in perchlorates, where our DFT code's match a calculation with all the electrons."}, "notes": ["Sites are numbered by element in the order of the structure's list, and are given only where an element's atoms differ by 0.05 e or more.", "A Bader charge is not an oxidation state: in a salt it's usually smaller, and in an alloy it also counts how the atoms share the space.", "Our own script averages the atoms' charges, and gives any maximum of the density on a bond between two like atoms of a non-metal or metalloid to those atoms.", "The remaining notes are on the crystal's structure and ground state.", "r²SCAN+U can choose the wrong magnetic order, or give one to a crystal that really has none."], "caution": "The crystal's structure or ground state is in some doubt; see the notes after the results.", "values": {"mean_charges_e": {"Ag": 0.86, "Co": 1.56, "F": -0.73}, "charges_of_unlike_sites_e": {"Ag1": 1.14, "Ag2": 0.79, "F1": -0.76, "F2": -0.7}, "mean_basin_volumes_Å3": {"Ag": 16.3, "Co": 9.4, "F": 11.5}}, "structure": {"cell": {"a": 6.798, "c": 7.908}, "sites": [["Ag", "2a", 0, 0, 0], ["Ag", "8g", 0.0795, 0.2555, 0.6388], ["Co", "2c", 0, 0.5, 0.25], ["F", "8g", 0.0562, 0.2203, 0.3138], ["F", "8g", 0.0568, 0.3055, 0.9787]], "relaxed_in": "r²SCAN+U (U = 2.3 eV on Co)", "starting_structure": "a calculated one from the Alexandria database"}, "ground_state": {"method": "r²SCAN+U", "program": "our DFT code", "energy_above_hull_meV_per_atom": 40, "magnetic_order": "ferromagnetic"}, "notes_on_the_results": {"notes": ["The remaining notes are on the crystal's structure and ground state.", "The crystal's relaxation moved far from the starting structure.", "The crystal has moments on Ag, which has no U, and in our tests on such compounds the gap in r²SCAN+U was typically a third of HSE06's."]}, "run_times": {"this_property": ["Our DFT code, r²SCAN+U single point with Bader charges (14 atoms, 256 k-points, spin-polarised): 32 s on 16 vCPUs (AMD EPYC)."]}}